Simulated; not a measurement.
{"formula": "AmSe2Br2", "space_group": "C2/m", "property": "magnetic ground state among collinear orders", "method": {"name": "r²SCAN+rVV10", "program": "dft", "known_error": "On compounds of Ce, Yb and the actinides in our tests, it told rightly whether a magnet has a net moment or is an antiferromagnet in 29 of 41, and gave moments to 30 of 43 that have no magnetic order."}, "notes": ["The moments are spins alone, and a site's is that within a sphere whose radius is about 0.4 of its atom's shortest bond.", "A label such as Br2 counts that element's sites, in the structure's order.", "The values with spin–orbit coupling rest on a further run, with no atom moved and the spins started along c. All the others leave it out.", "The polarisation is averaged over about 0.1 eV.", "Nearly all the compounds of Am from which the hull is built are copies of like elements' compounds, so a missing competing phase is likelier than usual.", "A partly filled 5f shell has several states in r²SCAN, and a calculation can end in one that is up to 0.1 eV per atom above the lowest, with another gap and another ranking of the magnetic orders. In our tests against measurement, r²SCAN bound trivalent americium too weakly, by about 0.8 eV for each Am atom, and tetravalent by 0.4. So it can make americium divalent where it really isn't.", "The moments on americium are the spins alone, without the orbital moment. In trivalent americium, the usual kind, the orbital moment cancels the spin, so americium may really have no moment.", "r²SCAN+rVV10 can give a metal moments that are too large, or that the real one lacks, and can choose the wrong order."], "caution": "Some of these results are doubtful; see the notes after them.", "structure": {"cell": {"a": 14.429, "b": 5.68, "c": 9.079, "beta": 127.66}, "sites": [["Am", "4i", 0.0819, 0, 0.3361], ["Se", "8j", 0.0953, 0.2535, 0.0433], ["Br", "4i", 0.1418, 0, 0.7199], ["Br", "4i", 0.3474, 0, 0.528]], "relaxed_in": "r²SCAN+rVV10", "starting_structure": "a guess, made by putting other elements into another crystal's structure, with its cell estimated from like compounds, by learned potentials and a fit to DFT's volumes"}, "values": {"magnetic_order": "ferromagnetic", "kind_of_order_is_decided_in_this_method": false, "net_moment_μB_per_formula_unit": 6.28, "magnetisation_T": 0.5, "site_moments_μB": {"Am": 6.18, "Se": -0.05, "Br2": -0.03, "Br1": -0.04}, "spin_polarisation_at_fermi_level_percent": 88, "with_spin_orbit": {"sizes_of_spin_moments_μB": {"Am": 5.97}, "net_spin_moment_μB_per_formula_unit": 5.95}, "without_it_on_the_same_k_points": {"sizes_of_spin_moments_μB": {"Am": 6.2}, "net_spin_moment_μB_per_formula_unit": 6.33}, "list_of_orders": [{"order": "spins opposed in none of the Am–Am pairs at 4.48 Å, none at 4.65 Å, none at 4.68 Å, all at 5.46 Å and all at 6.38 Å", "energy_meV_per_magnetic_atom": -11.0}, {"order": "spins opposed in none of the Am–Am pairs at 4.48 Å, none at 4.65 Å, all at 4.68 Å, all at 5.46 Å and all at 6.38 Å", "energy_meV_per_magnetic_atom": -8.3}, {"order": "parallel spins", "energy_meV_per_magnetic_atom": 0}, {"order": "spins opposed in all of the Am–Am pairs at 4.48 Å, none at 4.65 Å, all at 4.68 Å, none at 5.46 Å and all at 6.38 Å", "energy_meV_per_magnetic_atom": 2.7}]}, "ground_state": {"method": "r²SCAN+rVV10", "program": "dft", "energy_above_hull_meV_per_atom": 53}, "notes_on_the_results": {"notes": ["By their coarse meshes of k-points, the list's energies can be several meV off.", "The crystal's relaxation began in space group P-1 with 10 atoms in the primitive cell, and ended within 0.03 Å of the higher symmetry of space group C2/m.", "The crystal's strongest bonds, judged by their lengths, formed layers before its relaxation, and now form a three-dimensional network.", "The magnetic order is undecided, since the runs disagree on how the lowest states rank. The values are for one of them. The pairs that Br bridges at over 140° are Am–Br–Am at 5.68 Å (141°).", "This is the lowest state found from 29 collinear starts. The list's distances and energies, per Am, are from rougher runs with fewer k-points, on one structure from earlier in the search, far from the final one. The differences below zero are too small for those runs to tell, and the lowest had no final run. The list leaves out further states, from +7.4 up.", "r²SCAN puts the filled 5f levels of americium too high and the empty ones too low, which can close a gap, and then makes its magnetic order and spin polarisation unreliable. Such salts are usually insulators, so the real crystal may well have a gap.", "Spin–orbit coupling takes the ground state's density of states at the Fermi level from 0.60 to 0.73 per eV per atom."]}}